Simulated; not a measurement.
{"material": "Fm-3m LaBi(100) on Cmcm CaAg(010)", "family": "joints between two conductors", "design": {"substrate": "CaAg", "film": "LaBi", "fit": 1}, "method": "One abrupt interface between two stoichiometric slabs in vacuum, at 0 K, with the film strained to the substrate. Indices are on the axes of each space group's standard setting. Each crystal was relaxed beforehand in r²SCAN+rVV10 in VASP. The learned potential PET-MAD ranked its faces and endings, and with D3 chose the arrangement, and but for magnetic metals and some other magnets set the film's thinning and inner displacements and each slab's far face, which DFT holds as they are. r²SCAN+rVV10 in our DFT code (PAW, 480 eV, dipole correction) relaxed up to 6 Å on each side of the interface, and the same atoms of each slab alone, for up to three pairs of endings. The values are those of the pair with the highest work of separation less the cost of its two cuts, which is the potential's less what the bare slabs gain in DFT.", "check_against_measurements": {"summary": "The works were compared with published values for 30 pairs. The 6 pairs of solid elements, whose values rest on estimated surface energies, were 0.27 J/m² off (root mean square), but the 24 of a metal on a carbide, nitride or boride, mostly measured as liquid drops and then raised by 28% (the median by which the solid metals' calculated surface energies exceed their liquids' measured surface tensions), were 1.3 J/m² too high on average, and their differences hardly beat predicting none (1.15 against 1.26 J/m²). The work functions of 41 faces, nearly all of elements, were 0.31 eV off, and 0.11 eV too low on average. Works between other compounds, and the distance, are unchecked. About a fifth of the library was added after this comparison: most of its magnets, ordered alloys and semimetals, every crystal of over 24 atoms, and those with Pr, Nd or a noble gas.", "properties": {"work of separation": {"bar": "missed, with an error in a change of 1.18 J/m², against a bar of 0.45 and 1.44 for predicting no change", "least_change_taken_as_resolved": "1.45 J/m²"}, "contact potential": {"bar": "missed, with an error in a change of 0.41 eV, against a bar of 0.30 and 0.82 for predicting no change", "least_change_taken_as_resolved": "0.45 eV"}}}, "warnings": ["Nothing tests how far the two crystals would react in time, or whether this interface could be grown. Other faces, endings or oxygen contents can give very different values."], "caution": "Some of these results are doubtful; see the notes after them.", "substrate": {"formula": "CaAg", "space_group": "Cmcm", "lattice_lengths_A": [3.979, 11.276, 4.695], "face": "(010)", "cells_in_the_ending": 1, "outer_planes_before_relaxing": "Ca, Ag at 0.8 Å, Ag at 2.4 Å", "on_the_relaxed_bare_face": "each element's outermost atom lies at a depth of 0.0 Å for Ca and 0.8 Å for Ag", "bare_work_function_eV": 2.78}, "film": {"formula": "LaBi", "space_group": "Fm-3m", "lattice_lengths_A": [6.63, 6.63, 6.63], "face": "(100)", "cells_in_the_ending": 1, "outer_planes_before_relaxing": "LaBi, LaBi at 3.3 Å", "on_the_relaxed_bare_face": "each element's outermost atom lies at a depth of 0.0 Å for Bi and 0.2 Å for La", "note": "The lattice lengths are the unstrained crystal's, and the bare levels the strained film's.", "bare_work_function_eV": 3.78}, "fit": "6 cells of LaBi(100) on 7 of CaAg(010), with [01-1] along [201], in 130.8 Å² and 132 atoms; the film is strained by +3.0% and −3.7% in the plane and +0.3% along its normal", "values": {"work_of_separation_J_per_m2": 0.92, "shortest_distance_across_A": 3.07, "contact_potential_eV": 1.0}, "standard_errors": {}, "definitions": {"work_of_separation_J_per_m2": "The energy to part the interface into two relaxed slabs, with the film still strained.", "shortest_distance_across_A": "The shortest distance between an atom of the substrate and one of the film.", "contact_potential_eV": "The film's work function less the substrate's, on the bare faces that join."}, "search": ["the learned potential PET-MAD, with D3's dispersion, relaxed 32 placings, and has a work of separation of 1.03 J/m² for this one", "CaAg ends, before relaxing and in one cell of its face, in Ca, Ag at 0.8 Å, Ag at 2.4 Å", "LaBi ends, before relaxing and in one cell of its face, in LaBi, LaBi at 3.3 Å"], "other_endings": [], "bonding": "shortest distance across 3.07 Å (Bi–Ca, the film's atom first); contacts within 1.17 times their covalent radii and 0.7 Å of both atoms' shortest: Bi–Ca 6.9 per nm² at 3.07–3.79 Å, Bi–Ag 1.5 per nm² at 3.29–3.31 Å, La–Ca 4.6 per nm² at 3.51–3.77 Å, La–Ag 2.3 per nm² at 3.73–3.95 Å", "structure": {"cell_A": [[-7.959, 4.695, 0.0], [-3.979, -14.086, 0.0], [0.0, 0.0, 40.32]], "symbols": "Ca Ag Ag Ca Ca Ag Ag Ca Ca Ag Ag Ca Ca Ag Ag Ca Ca Ag Ag Ca Ca Ag Ag Ca Ca Ag Ag Ca Ca Ag Ag Ca Ca Ag Ag Ca Ca Ag Ag Ca Ca Ag Ag Ca Ca Ag Ag Ca Ca Ag Ag Ca Ca Ag Ag Ca Ca Ag Ag Ca Ca Ag Ag Ca Ca Ag Ag Ca Ca Ag Ag Ca Ca Ag Ag Ca Ca Ag Ag Ca Ca Ag Ag Ca La Bi La Bi La Bi La Bi La Bi La Bi La Bi La Bi La Bi La Bi La Bi La Bi La Bi La Bi La Bi La Bi La Bi La Bi La Bi La Bi La Bi La Bi La Bi La Bi", "substrate_atoms": 84, "positions_from_the_learned_potential_A": [[-3.98, -8.22, 6.58], [-5.97, -5.87, 7.36], [-5.97, -8.22, 8.98], [-3.98, -5.87, 9.74], [-5.97, -8.22, 12.15], [-3.98, -5.87, 12.92], [-7.96, -8.22, 14.57], [-5.97, -5.87, 15.35], [-4.0, -8.2, 17.73], [-5.96, -5.87, 18.53], [-5.96, -8.21, 20.29], [-7.98, -5.85, 20.83], [-3.98, -3.52, 6.58], [-5.97, -1.17, 7.36], [-5.97, -3.52, 8.98], [-3.98, -1.17, 9.74], [-5.97, -3.52, 12.15], [-3.98, -1.17, 12.92], [-7.96, -3.52, 14.57], [-5.97, -1.17, 15.35], [-4.02, -3.48, 17.79], [-6.07, -1.17, 18.5], [-5.96, -3.54, 20.27], [-8.13, -1.24, 20.88], [-3.98, 1.18, 6.58], [-9.95, -10.56, 7.36], [-5.97, 1.17, 8.98], [-7.96, -10.56, 9.74], [-5.97, 1.17, 12.15], [-7.96, -10.56, 12.92], [-7.96, 1.17, 14.57], [-5.97, 3.52, 15.35], [-3.98, 1.18, 17.74], [-9.9, -10.59, 18.56], [-6.17, 1.16, 20.22], [-7.96, 3.52, 20.91], [-7.96, -3.52, 6.58], [-1.99, -5.87, 7.36], [-9.95, -3.52, 8.98], [-7.96, -1.17, 9.74], [-9.95, -3.52, 12.15], [-7.96, -1.17, 12.92], [-3.98, -8.22, 14.57], [-1.99, -5.87, 15.35], [-7.93, -3.54, 17.73], [-2.01, -5.82, 18.46], [-9.93, -3.52, 20.07], [-3.93, -5.9, 20.84], [-7.96, 1.18, 6.58], [-1.99, -1.17, 7.36], [-1.99, -3.52, 8.98], [-7.96, 3.52, 9.74], [-1.99, -3.52, 12.15], [-7.96, 3.52, 12.92], [-3.98, -3.52, 14.57], [-1.99, -1.17, 15.35], [-8.01, 1.22, 17.78], [-2.03, -1.14, 18.55], [-2.11, -3.43, 20.3], [-4.16, -0.98, 20.83], [-3.98, -12.91, 6.58], [-5.97, -10.56, 7.36], [-5.97, -12.91, 8.98], [-3.98, -10.56, 9.74], [-1.99, 1.17, 12.15], [-3.98, -10.56, 12.92], [-3.98, 1.17, 14.57], [-5.97, -10.56, 15.35], [-3.92, -12.95, 17.79], [-5.87, -10.56, 18.5], [-5.76, -12.9, 20.22], [-7.78, -10.78, 20.83], [-7.96, -8.22, 6.58], [-9.95, -5.87, 7.36], [-9.95, -8.22, 8.98], [-7.96, -5.87, 9.74], [-9.95, -8.22, 12.15], [-7.96, -5.87, 12.92], [-3.98, -12.91, 14.57], [-9.95, -5.87, 15.35], [-7.91, -8.26, 17.8], [-9.91, -5.92, 18.46], [-9.82, -8.31, 20.35], [-3.8, -10.49, 20.86], [-2.62, -5.1, 33.59], [-9.92, -3.54, 33.74], [-7.26, 0.37, 30.44], [-2.63, -5.11, 30.38], [-2.59, -5.12, 27.09], [-7.23, 0.37, 27.09], [-7.13, 0.42, 23.92], [-2.49, -5.08, 23.57], [-6.6, -2.76, 33.59], [-5.94, -5.89, 33.74], [-3.28, -1.98, 30.44], [-6.61, -2.76, 30.38], [-6.61, -2.75, 27.1], [-3.32, -1.99, 27.15], [-3.17, -2.0, 24.05], [-6.48, -2.77, 23.29], [-5.28, -9.02, 33.59], [-4.61, -12.15, 33.74], [-9.91, -3.55, 30.44], [-5.28, -9.02, 30.38], [-5.26, -9.02, 27.1], [-9.92, -3.54, 26.96], [-9.91, -3.54, 23.72], [-5.4, -9.0, 23.3], [-9.26, -6.67, 33.59], [-8.59, -9.8, 33.74], [-5.93, -5.89, 30.44], [-9.26, -6.68, 30.38], [-9.28, -6.65, 27.09], [-5.94, -5.88, 27.12], [-5.95, -5.89, 24.02], [-9.39, -6.69, 23.57], [-3.95, 1.16, 33.59], [-3.29, -1.97, 33.74], [-4.6, -12.15, 30.44], [-3.95, 1.15, 30.38], [-3.94, 1.16, 27.11], [-4.64, -12.14, 27.09], [-4.72, -12.19, 23.92], [-3.94, 1.16, 23.44], [-7.93, 3.5, 33.59], [-7.27, 0.37, 33.74], [-8.58, -9.81, 30.44], [-7.93, 3.5, 30.38], [-7.92, 3.5, 27.19], [-8.56, -9.78, 27.16], [-8.7, -9.77, 24.05], [-7.92, 3.5, 23.97]], "relaxed_positions_A": [[-3.98, -8.22, 6.58], [-5.97, -5.87, 7.36], [-5.97, -8.22, 8.98], [-3.98, -5.87, 9.74], [-5.97, -8.22, 12.15], [-3.98, -5.87, 12.92], [-7.96, -8.22, 14.57], [-5.97, -5.87, 15.35], [-4.01, -8.19, 17.74], [-5.96, -5.87, 18.57], [-5.99, -8.22, 20.31], [-8.0, -5.83, 20.87], [-3.98, -3.52, 6.58], [-5.97, -1.17, 7.36], [-5.97, -3.52, 8.98], [-3.98, -1.17, 9.74], [-5.97, -3.52, 12.15], [-3.98, -1.17, 12.92], [-7.96, -3.52, 14.57], [-5.97, -1.17, 15.35], [-4.03, -3.49, 17.81], [-6.07, -1.18, 18.53], [-5.93, -3.52, 20.31], [-8.12, -1.28, 20.89], [-3.98, 1.18, 6.58], [-9.95, -10.56, 7.36], [-5.97, 1.17, 8.98], [-7.96, -10.56, 9.74], [-5.97, 1.17, 12.15], [-7.96, -10.56, 12.92], [-7.96, 1.17, 14.57], [-5.97, 3.52, 15.35], [-3.98, 1.17, 17.73], [-9.9, -10.6, 18.57], [-6.21, 1.15, 20.2], [-7.95, 3.52, 20.92], [-7.96, -3.52, 6.58], [-1.99, -5.87, 7.36], [-9.95, -3.52, 8.98], [-7.96, -1.17, 9.74], [-9.95, -3.52, 12.15], [-7.96, -1.17, 12.92], [-3.98, -8.22, 14.57], [-1.99, -5.87, 15.35], [-7.92, -3.55, 17.74], [-2.01, -5.83, 18.49], [-9.94, -3.52, 20.09], [-3.92, -5.91, 20.87], [-7.96, 1.18, 6.58], [-1.99, -1.17, 7.36], [-1.99, -3.52, 8.98], [-7.96, 3.52, 9.74], [-1.99, -3.52, 12.15], [-7.96, 3.52, 12.92], [-3.98, -3.52, 14.57], [-1.99, -1.17, 15.35], [-8.01, 1.2, 17.78], [-2.04, -1.14, 18.57], [-2.09, -3.44, 20.28], [-4.15, -0.91, 20.85], [-3.98, -12.91, 6.58], [-5.97, -10.56, 7.36], [-5.97, -12.91, 8.98], [-3.98, -10.56, 9.74], [-1.99, 1.17, 12.15], [-3.98, -10.56, 12.92], [-3.98, 1.17, 14.57], [-5.97, -10.56, 15.35], [-3.92, -12.94, 17.78], [-5.86, -10.56, 18.53], [-5.72, -12.9, 20.2], [-7.78, -10.84, 20.85], [-7.96, -8.22, 6.58], [-9.95, -5.87, 7.36], [-9.95, -8.22, 8.98], [-7.96, -5.87, 9.74], [-9.95, -8.22, 12.15], [-7.96, -5.87, 12.92], [-3.98, -12.91, 14.57], [-9.95, -5.87, 15.35], [-7.9, -8.25, 17.82], [-9.92, -5.91, 18.49], [-9.84, -8.3, 20.29], [-3.81, -10.46, 20.89], [-2.63, -5.09, 33.65], [-9.93, -3.53, 33.79], [-7.26, 0.38, 30.49], [-2.63, -5.1, 30.44], [-2.61, -5.11, 27.14], [-7.25, 0.37, 27.16], [-7.17, 0.42, 23.96], [-2.54, -5.1, 23.67], [-6.61, -2.75, 33.65], [-5.95, -5.88, 33.79], [-3.28, -1.97, 30.49], [-6.61, -2.75, 30.44], [-6.62, -2.75, 27.13], [-3.3, -1.98, 27.2], [-3.2, -2.01, 24.05], [-6.52, -2.75, 23.44], [-5.28, -9.01, 33.65], [-4.62, -12.14, 33.79], [-9.92, -3.54, 30.49], [-5.29, -9.01, 30.44], [-5.27, -9.01, 27.13], [-9.92, -3.53, 27.1], [-9.93, -3.53, 23.82], [-5.37, -9.01, 23.46], [-9.26, -6.66, 33.65], [-8.6, -9.79, 33.79], [-5.94, -5.88, 30.49], [-9.26, -6.67, 30.44], [-9.28, -6.65, 27.14], [-5.94, -5.88, 27.18], [-5.95, -5.88, 24.03], [-9.36, -6.66, 23.67], [-3.96, 1.17, 33.65], [-3.29, -1.96, 33.79], [-4.61, -12.14, 30.49], [-3.96, 1.16, 30.44], [-3.95, 1.16, 27.15], [-4.63, -12.14, 27.16], [-4.72, -12.19, 23.96], [-3.95, 1.16, 23.59], [-7.93, 3.51, 33.65], [-7.27, 0.38, 33.79], [-8.59, -9.8, 30.49], [-7.94, 3.51, 30.44], [-7.93, 3.51, 27.23], [-8.58, -9.78, 27.21], [-8.69, -9.75, 24.06], [-7.93, 3.51, 23.99]], "largest_force_eV_per_A": 0.027}, "notes_on_the_results": {"warnings": ["LaBi has few states at its Fermi level, which its faces, strain or doping can therefore move, and it's calculated without spin–orbit coupling."]}, "run_times": ["structure search with the learned potential PET-MAD and D3 (132 atoms): 125 s on 16 vCPUs (AMD EPYC).", "r²SCAN+rVV10 relaxation of a slab in our DFT code, 2 runs (84 to 132 atoms): 275 to 2,557 s each on 16 vCPUs (AMD EPYC, Intel Xeon).", "r²SCAN+rVV10 single point of a slab in our DFT code (132 atoms): 2,099 s on 60 vCPUs (AMD EPYC).", "r²SCAN+rVV10 single point of a slab in our DFT code (84 atoms): 2,454 s on 16 vCPUs (AMD EPYC).", "r²SCAN+rVV10 relaxation of a slab in our DFT code (48 atoms): 82 s on 16 vCPUs (AMD EPYC).", "r²SCAN+rVV10 single point of a slab in our DFT code (48 atoms): 180 s on 16 vCPUs (AMD EPYC)."]}